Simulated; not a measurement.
{"step": "Ru(acac)3* + O* → Ru(CH3C(O)CHC(CH2)O)(acac)2* + OH*", "abbreviations": {"acac": "acetylacetonate, C5H7O2"}, "face": "Ru(10-15)", "about": "Part of a network of reactions for the thermal atomic layer deposition of Ru on itself. The slab was cut from the crystal at rev-vdW-DF2's lattice (a = 2.711, c = 4.276 Å), and is 7.2 Å thick, with its lowest 50% of atoms held. It has narrow (0001) terraces, between steps of both close-packed sorts. In rev-vdW-DF2's tests of this slab with Cl, CO and an adatom, a finer k-mesh than the energies' moved an energy of adsorption by up to 0.01 eV (0.6%), a wider cell (where the site was the same) by 0.01 eV (0.6%), and more held layers by 0.13 eV (7.0%), where the percentages are of those energies' mean size.", "method": "Plane-wave PAW DFT in our DFT code. rev-vdW-DF2 made the structures and vibrations, from starts that learned potentials proposed, and r²SCAN+rVV10, optB88-vdW and RPBE are single points on those structures. optB88-vdW is close kin to rev-vdW-DF2, so their agreement shows little, and RPBE has no dispersion, so it binds large fragments too weakly. A star marks what is adsorbed. Each fragment is alone in its cell on a clean face, where a film that grows is crowded and rough. Energies are electronic, with no zero-point energy unless they say so. The slab is Ru100, with its lowest 50 atoms held, in a cell of 1.69 nm² by 27.5 Å, with a dipole correction. Its k-mesh is 2×2 shifted for structures and 2×2 shifted for energies, which are extrapolated from a Gaussian smearing of 0.2 eV. Each energy had a search for lower electronic states. rev-vdW-DF2's also tested for a magnet, and the other methods have spin only where it found one. Wavenumbers are with the slab held still, so by the reduced mass the stretch of a bond to one of its atoms is too low, by up to about half where that atom is much the lighter. Reactants and products are each at their lowest found, and apart, from runs that aren't among those timed here. For a metal complex that any cycle doses, a whole silane, H2, O2, O3 and N2O, that is only among the forms in which it lands from the gas. Atoms count as bonded within 1.22 times the sum of their covalent radii plus 0.1 Å, and hollows of different stacking aren't told apart.", "search": "The learned potential PET-MAD began 18 scans and 40 guesses with the bonds half made, and refined the lowest, which it also tried at 24 other places. Another learned potential climbed from 32 copies of the lowest tops. DFT tried 2 of the lowest paths, and a lower one may exist. Moves between sites and conformers are taken to be faster than the step. One calculator jumped between all these structures, which is the likely cause of any warning on its trajectory's energy.", "known_errors": ["Against 15 barriers of small molecules on Ru, Rh, Ir and NiAl, derived from measurements (three are those of functionals that match molecular beams, one of them RPBE), the mean absolute error was 0.41 eV (46% of the mean size) in rev-vdW-DF2, 0.50 (55%) in r²SCAN+rVV10, 0.35 (39%) in optB88-vdW and 0.16 (18%) in RPBE. On average rev-vdW-DF2 put the 7 from the gas 0.56 eV (77%) too low, the 5 splittings on the surface 0.29 eV (31%) too low and the 3 recombinations 0.28 eV (22%) too high. In rev-vdW-DF2, 29 differences between them of over 0.2 eV (0.87 on average) were 58% off, and 86% had the right sign. So rev-vdW-DF2 missed our pass mark (0.2 eV and 25%, with differences under 50% off and 85% right in sign). RPBE met it. Trends between faces are barely tested. No measured case had a halogen, a precursor or a large ligand, or was on Mo or a silicide.", "In all 26 whole reactions that were checked against tabulated enthalpies (of metal halides, carbonyls and RuO₄), all four methods put the way from the gaseous precursor to the film too far uphill, by a mean 1.6 to 1.9 eV a molecule (47% to 57% of the mean size). Their spread doesn't show this error, and how it's shared among the steps is unknown.", "A random 162 steps were searched again on PET-MAD alone, about three times as hard and from another seed. In rev-vdW-DF2 its top was over 0.1 eV lower (about 14% of a typical barrier) in 24, and that much higher in 11. Only 10 of the lower ones were converged saddles that lead to the products, and those were at most 0.5 eV lower.", "As a test of the program alone, VASP made r²SCAN+rVV10 single points on the same structures for 1099 steps of smaller fragments without spin. Its barriers differed from our DFT code's by a mean 0.004 eV (0.6% of their mean size), and by at most 0.03."], "outcome": "The top is a saddle that was converged on DFT's forces, with a negative curvature along its mode. DFT relaxations from its two sides gave the structures before and after it. Those could stop at 0.05 eV/Å, so either may be a shelf and no true minimum.", "top_above_the_reactants_eV": {"rev-vdW-DF2": 1.2, "r²SCAN+rVV10": 1.06, "optB88-vdW": 1.44, "RPBE": 1.95, "range": "0.89 eV, 63% of their mean size (0.38 eV without RPBE)"}, "reaction_energy_eV": {"rev-vdW-DF2": -0.42, "r²SCAN+rVV10": -0.46, "optB88-vdW": -0.31, "RPBE": 0.15, "range": "0.61 eV, 182% of their mean size (0.15 eV without RPBE)", "signs": "differ, but only by RPBE's"}, "rates": {"about": "By transition-state theory, at kT/h over the highest in free energy of the top and the two sides, with no tunnelling, diffusion or count of equivalent paths. Where two fragments meet, a constant is per site, and is to be multiplied by both coverages. The adsorbate's atoms vibrate harmonically on a rigid slab, with imaginary modes and those under 50 cm⁻¹ raised to that, which understates the entropy of what is loosely bound.", "°C": [200, 300, 400], "forward": {"rev-vdW-DF2_zero_point_change_to_the_top_eV": -0.26, "rev-vdW-DF2_prefactor_over_the_top_at_300_°C_per_s": "1.1e+11", "log10_rate_constant_per_s": {"rev-vdW-DF2": [1.1, 2.9, 4.1], "r²SCAN+rVV10": [2.6, 4.1, 5.1], "optB88-vdW": [-1.5, 0.7, 2.2], "RPBE": [-6.9, -3.7, -1.5], "range": [9.5, 7.8, 6.6], "range_without_RPBE": [4.1, 3.4, 2.9]}}, "backward": {"rev-vdW-DF2_zero_point_change_to_the_top_eV": -0.17, "rev-vdW-DF2_prefactor_over_the_top_at_300_°C_per_s": "3.1e+11", "log10_rate_constant_per_s": {"rev-vdW-DF2": [-3.9, -1.2, 0.6], "r²SCAN+rVV10": [-2.8, -0.4, 1.4], "optB88-vdW": [-5.3, -2.4, -0.4], "RPBE": [-5.8, -2.8, -0.7], "range": [3.0, 2.4, 2.1], "range_without_RPBE": [2.5, 2.0, 1.8]}}}, "in_rev-vdW-DF2": {"apart": {"Ru(acac)3*": "Ru to 2 Ru; O to 1 Ru (×4); C to 1 Ru (×3); C to 2 Ru", "O*": "O to 2 Ru", "Ru(CH3C(O)CHC(CH2)O)(acac)2*": "Ru to 2 Ru; C to 1 Ru (×8); O to 1 Ru (×4)", "OH*": "O to 2 Ru"}, "along_the_path": {"before": {"eV_against_the_top_on_the_structures_mesh": -1.22, "parting_C25–H27_Å": 1.11, "forming_H27–O44_Å": 2.75, "bonded": "Ru to 2 Ru; O to 1 Ru (×4); C to 1 Ru (×4); H to 1 Ru (×2); O to 2 Ru"}, "top": {"eV_against_the_top_on_the_structures_mesh": 0.0, "parting_C25–H27_Å": 1.44, "forming_H27–O44_Å": 1.34, "bonded": "Ru to 2 Ru; O to 1 Ru (×5); C to 1 Ru (×5); H to 1 Ru (×2); O to 2 Ru"}, "after": {"eV_against_the_top_on_the_structures_mesh": -1.04, "parting_C25–H27_Å": 2.76, "forming_H27–O44_Å": 0.98, "bonded": "Ru to 2 Ru; O to 1 Ru (×5); C to 1 Ru (×5); H to 1 Ru (×2); O to 2 Ru"}}, "at_the_top": {"bonds_to_the_slab_Å": {"Ru1–Ru(s)": [2.63, 2.84], "O15–Ru(s)": [2.17], "C20–Ru(s)": [2.21], "O21–Ru(s)": [2.08], "C22–Ru(s)": [2.21], "C25–Ru(s)": [2.41], "O29–Ru(s)": [2.32], "H32–Ru(s)": [1.93], "O35–Ru(s)": [2.09], "C36–Ru(s)": [2.18], "C39–Ru(s)": [2.5], "H42–Ru(s)": [1.87], "O43–Ru(s)": [2.07], "O44–Ru(s)": [2.0, 2.0]}, "own_bonds_Å": {"C2–C6": 1.51, "Ru1–O7": 2.09, "C6–O7": 1.28, "C6–C8": 1.41, "C8–C10": 1.4, "C10–C11": 1.49, "Ru1–O15": 2.1, "C10–O15": 1.31, "C16–C20": 1.51, "Ru1–O21": 2.03, "C20–O21": 1.38, "C20–C22": 1.45, "C22–C24": 1.44, "C24–C25": 1.5, "Ru1–O29": 2.06, "C24–O29": 1.31, "C30–H32": 1.16, "C30–C34": 1.5, "C34–O35": 1.32, "C34–C36": 1.44, "C36–C38": 1.44, "C38–C39": 1.49, "C39–H42": 1.19, "Ru1–O43": 2.1, "C38–O43": 1.35}, "bader_charge_e": -2.22, "bader_charges_e": {"Ru1": 1.12, "C2": 0.02, "C6": 0.76, "O7": -1.08, "C8": -0.03, "C10": 0.68, "C11": -0.02, "O15": -1.1, "C16": 0.04, "C20": 0.42, "O21": -0.99, "C22": -0.13, "C24": 0.67, "C25": -0.27, "O29": -1.09, "C30": -0.05, "C34": 0.64, "O35": -1.07, "C36": -0.13, "C38": 0.54, "C39": -0.07, "O43": -1.06, "O44": -0.95}, "work_function_eV": {"clean": 4.87, "with_it": 3.6}, "d_band_centre_of_the_bonded_atoms_when_clean_eV": -1.42, "largest_move_of_a_slab_atom_Å": 0.1, "wavenumbers_cm-1": "1609i 49 63 70 84 88 99 100 110 122 129 155 173 178 181 187 191 210 217 221 221 227 235 244 247 263 269 277 286 295 306 314 319 324 334 347 356 362 406 414 420 433 442 446 451 496 520 526 529 530 574 577 593 606 612 633 665 693 765 768 768 830 864 874 885 913 916 934 936 953 979 996 998 1001 1003 1008 1013 1013 1021 1093 1106 1138 1171 1186 1193 1219 1241 1243 1268 1298 1310 1311 1320 1321 1346 1349 1354 1377 1384 1387 1399 1411 1414 1416 1419 1420 1423 1430 1478 1520 1522 1553 1984 2242 2742 2838 2850 2903 2932 2948 2954 2991 3004 3015 3027 3031 3032 3034 3039 3045 3047 3105", "structure_Å": "Ru1 0.00 0.00 1.33; C2 -0.49 -1.10 5.52; H3 0.04 -1.81 6.16; H4 -1.55 -1.39 5.48; H5 -0.45 -0.10 5.96; C6 0.07 -1.06 4.12; O7 -0.48 -0.19 3.35; C8 1.10 -1.96 3.77; H9 1.39 -2.67 4.55; C10 1.85 -2.03 2.60; C11 2.94 -3.04 2.45; H12 2.69 -3.69 1.58; H13 3.04 -3.68 3.34; H14 3.91 -2.54 2.26; O15 1.69 -1.23 1.57; C16 1.55 3.68 2.88; H17 2.61 3.60 2.60; H18 1.26 4.74 2.83; H19 1.43 3.31 3.91; C20 0.71 2.85 1.94; O21 1.19 1.56 1.86; C22 -0.69 3.18 1.76; H23 -0.98 4.13 2.22; C24 -1.83 2.37 1.40; C25 -3.19 2.96 1.51; H26 -3.14 4.06 1.55; H27 -4.49 2.40 1.27; H28 -3.57 2.63 2.50; O29 -1.75 1.07 1.20; C30 -1.05 -6.01 2.47; H31 -0.19 -6.08 3.16; H32 -0.81 -6.93 1.81; H33 -1.99 -6.22 3.00; C34 -1.03 -4.67 1.79; O35 0.13 -4.28 1.30; C36 -2.14 -3.77 2.02; H37 -2.92 -4.13 2.70; C38 -2.16 -2.36 1.73; C39 -3.20 -1.50 2.35; H40 -2.72 -0.64 2.86; H41 -3.85 -2.06 3.04; H42 -3.93 -0.86 1.66; O43 -1.05 -1.81 1.20; O44 -5.72 1.89 1.47; Ru(s) -0.25 0.27 -1.48; Ru(s) 1.69 1.36 -0.15; Ru(s) 3.02 -1.01 -0.12; Ru(s) 0.43 3.73 -0.07; Ru(s) -4.08 2.80 -0.73; Ru(s) -2.82 0.42 -0.75; Ru(s) -1.49 -6.65 0.02; Ru(s) -0.23 -4.39 -0.75; Ru(s) -2.84 -4.23 0.01; Ru(s) -4.10 -1.79 0.04; Ru(s) -1.53 -2.00 -0.80; Ru(s) -6.62 2.99 0.05; Ru(s) -5.38 0.55 0.02"}}, "notes": ["Whatever has over nine atoms other than H is in a wider cell than the rest. Each energy is taken against its own cell's clean slab."], "run_times": ["a search for a fragment's poses with the learned potential PET-MAD (143 atoms): 3,993 s on 16 vCPUs (Intel Xeon).", "a search for a step's saddles with the learned potential PET-MAD (144 atoms): 1,814 s on 16 vCPUs (Intel Xeon).", "rev-vdW-DF2 search for a saddle and its ends in our DFT code, with the learned potential PET-MAD choosing the steps (144 atoms): 3,920 s on 16 vCPUs (Intel Xeon).", "rev-vdW-DF2 relaxation of a slab in our DFT code (100 atoms): 60 s on 16 vCPUs (AMD EPYC).", "rev-vdW-DF2 single point on a slab in our DFT code, with a search for lower electronic states, 3 runs (100 to 144 atoms): 54 to 949 s each on 16 vCPUs (AMD EPYC).", "r²SCAN+rVV10 single point on a slab in our DFT code, with a search for lower electronic states, 2 runs (100 to 144 atoms): 431 to 442 s each on 16 vCPUs (AMD EPYC).", "optB88-vdW single point on a slab in our DFT code, with a search for lower electronic states, 2 runs (100 to 144 atoms): 97 to 184 s each on 16 vCPUs (AMD EPYC, Intel Xeon).", "RPBE single point on a slab in our DFT code, with a search for lower electronic states, 2 runs (100 to 144 atoms): 60 to 89 s each on 16 vCPUs (AMD EPYC, Intel Xeon).", "searches for saddles and their ends with a learned potential, and not DFT (144 atoms): 23 s on one shared H100.", "rev-vdW-DF2 force constants of an adsorbate by finite differences in our DFT code, 8 runs (144 atoms): 1,276 to 4,844 s each on 16 vCPUs (AMD EPYC, Intel Xeon)."]}